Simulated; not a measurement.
{"formula": "C10H14S2", "space_group": "C2/c", "property": "relaxed structure and formation energy", "method": {"name": "r²SCAN+rVV10", "program": "dft", "known_error": "On molecular and organic crystals with hydrogen in our tests, none with a Hubbard U, it put 14 formation energies 0.1 eV per atom below their measured enthalpies, and made volumes 5% too small, on average. Its competing phases and elements may have used any of our builds. Put on one zero, their energies agreed within 0.13 meV per atom in nine of ten, but about one magnetic run in fifty ended in another state."}, "notes": ["The hull is built from a list of measured and predicted phases of these elements, in the same method. Most of those were relaxed by a learned potential and then loosely by DFT, which in a few left the potential's cell as it was.", "The formation energy leaves out zero-point energy, which matters with so much hydrogen.", "The cohesive energy is relative to free atoms, and not to free molecules.", "An organic compound can lie far above the hull and still keep, since its bonds change only over high barriers.", "The groups are judged by their atoms' distances, and leave out bonds to metals.", "A label such as C1 counts that element's sites, in the structure's order.", "The formation energy is relative to graphite, H₂ molecules and orthorhombic S₈.", "Our list of phases has no other structure of this formula, so none was compared.", "In a crystal of molecules, the gap in r²SCAN+rVV10 was typically 35 to 45% narrower than by G₀W₀ in our tests."], "structure": {"cell": {"a": 14.656, "b": 7.828, "c": 9.251, "beta": 110.45}, "sites": [["C", "8f", 0.0343, 0.065, 0.2137], ["C", "8f", 0.0353, 0.3753, 0.2146], ["C", "8f", 0.069, 0.2194, 0.1795], ["C", "8f", 0.0769, 0.4629, 0.6771], ["C", "8f", 0.2475, 0.4644, 0.422], ["H", "8f", 0.0207, 0.3662, 0.6287], ["H", "8f", 0.0612, 0.0542, 0.6842], ["H", "8f", 0.1121, 0.4888, 0.5929], ["H", "8f", 0.1232, 0.2207, 0.1242], ["H", "8f", 0.191, 0.0141, -0.0173], ["H", "8f", 0.2112, 0.3658, 0.4653], ["H", "8f", 0.227, 0.0904, 0.6657], ["S", "8f", 0.1658, 0.3596, 0.845]], "relaxed_in": "r²SCAN+rVV10", "before_relaxation": {"source": "a measured one from the Crystallography Open Database", "space_group": "C2/c", "cell": {"a": 15.004, "b": 7.906, "c": 9.425, "beta": 110.79}, "sites": [["C", "8f", 0.0337, 0.0723, 0.2151], ["C", "8f", 0.0349, 0.3793, 0.2159], ["C", "8f", 0.0675, 0.225, 0.1817], ["C", "8f", 0.0763, 0.4593, 0.681], ["C", "8f", 0.2478, 0.4684, 0.4123], ["H", "8f", 0.0239, 0.378, 0.6344], ["H", "8f", 0.0566, 0.0316, 0.6904], ["H", "8f", 0.1068, 0.4837, 0.6056], ["H", "8f", 0.1138, 0.2244, 0.1343], ["H", "8f", 0.1974, 0.0062, 0.0005], ["H", "8f", 0.217, 0.3728, 0.4426], ["H", "8f", 0.2305, 0.067, 0.6697], ["S", "8f", 0.1643, 0.3612, 0.8474]]}}, "values": {"formation_energy_eV_per_atom": -0.073, "energy_above_hull_meV_per_atom": 100, "cohesive_energy_eV_per_atom": 4.53, "band_gap_eV": 3.24, "gap_is_direct": true, "least_direct_gap_eV": 3.24, "density_g_per_cm3": 1.32, "volume_Å3_per_atom": 9.56, "magnetic_order": "none", "covalent_groups_of_non_metals_per_formula_unit": {"C10H14S2": 1}, "dimensions_of_bonding": 0, "is_polar": false, "nearest_neighbours_Å": {"C–H": 1.08, "C–C": 1.39, "C–S": 1.8}, "neighbours": {"C1 and C3": "1 H at 1.08 to 1.09 Å and 2 C at 1.39 to 1.40 Å (C–C–C 120 to 121°)", "C2": "3 C (1 at 1.40, 1 at 1.41 and 1 at 1.50 Å)", "C4": "2 H at 1.09 Å (108° apart), 1 C at 1.50 Å and 1 S at 1.83 Å (C–C–S 114°)", "C5": "3 H at 1.09 Å and 1 S at 1.80 Å", "H1, H2, H3, H4, H5, H6 and H7": "1 C at 1.08 to 1.09 Å", "S": "2 C at 1.80 and 1.83 Å (100° apart)"}, "lowest_mixture_of_other_formulas": [{"formula": "CH4", "space_group": "I-43m", "share_of_atoms": 0.673, "formation_energy_eV_per_atom": -0.258, "structure_is_from": "the Materials Project"}, {"formula": "C", "share_of_atoms": 0.25}, {"formula": "S", "share_of_atoms": 0.077}], "energy_above_that_mixture_meV_per_atom": 100}, "measured": ["Measured at 120 K: a = 15.004 Å, b = 7.906 Å, c = 9.425 Å and β = 110.79° (Levason et al., Dalton transactions, 2007; COD 7004912). The relaxed volume is 4.9% smaller. In the measured cell, the relaxed fractional coordinates put every atom but H within 0.10 Å of its measured place, and every H within 0.27 Å. A measured place of H is often rough, above all where it was found with X-rays, which hardly see H and put it too near the atom that it is bonded to."], "notes_on_the_results": {"notes": ["DFT reaches this structure both by itself and after a learned potential has taken the relaxation's first steps. No distortion of lower symmetry was looked for, except any that an order of spins or orbitals brings, so the crystal may be unstable against one.", "The strongest bonds, judged by their lengths, form separate C₁₀H₁₄S₂ groups, and the shortest contact between those is H–H at 2.12 Å. Between atoms other than H it is C–C at 3.32 Å.", "No moments survive from a start with parallel spins.", "The band gap is direct, at Γ."]}, "run_times": {"relaxation_and_ground_state": ["The learned potential PET-MAD, first guess at the structure, which DFT may not use (52 atoms): 20 s on 4 vCPUs (AMD EPYC).", "r²SCAN+rVV10 single point, 2 runs (52 atoms, 3×3×3 k-mesh, spin-polarised): 13 to 15 s each on 16 vCPUs (Intel Xeon).", "r²SCAN+rVV10 relaxation, 3 runs (52 atoms): from 18 s (15 k-points, 11 steps) to 28 s (3×3×3 k-mesh, 14 steps) on 16 vCPUs (Intel Xeon), summing to 67 s.", "r²SCAN+rVV10 single point with band energies, 2 runs (52 atoms, 3×3×3 k-mesh): 6 s (bands at 5 k-points) and 18 s (bands at 64 k-points) on 16 vCPUs (Intel Xeon).", "Together these used 33 vCPU-minutes."]}}